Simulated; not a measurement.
{"formula": "LiN3·H2O", "space_group": "P6_3/mcm", "property": "phonon spectrum", "method": {"name": "harmonic phonons by finite displacements in r²SCAN", "program": "Our DFT code for the forces and phonopy 4.13 for the interpolation, with our own scripts for the force constants and sums", "known_error": "In our tests of r²SCAN, 11 of 136 crystals with a measured structure had an imaginary mode, and in 7 crystals whose lowest mode was at 20i to 73i cm⁻¹, VASP's lay within 9 cm⁻¹ of it."}, "notes": ["The force constants are from frozen waves at 4 distinct wavevectors, on a superlattice that is at least 10 Å across.", "The LO–TO splitting is from Born charges and ε∞ found by perturbation theory in our DFT code with r²SCAN.", "The optical frequencies at Γ are without the shift of the longitudinal modes.", "The zone's boundary is listed only where a wave doubles the cell.", "The dispersion's lines are in the reciprocal axes of the conventional cell, and run from Γ up to the wave that doubles the primitive cell. A point with * is interpolated, which is least sure for the lowest branches, and can make a real mode imaginary. At ζ = 0 the longitudinal modes have their shift for that direction. Only the lowest and the highest modes are listed, and … stands for the rest.", "A negative frequency is an imaginary one.", "The remaining notes are on the crystal's structure and ground state.", "r²SCAN makes azides too stable beside N₂. So an azide can seem stable though the real one would release energy by giving off N₂.", "The gap in r²SCAN is typically 20 to 30% too narrow, by our tests."], "caution": "Some of these results are doubtful; see the notes after them.", "structure": {"cell": {"a": 9.173, "c": 5.496}, "sites": [["Li", "2b", 0, 0, 0], ["Li", "4d", "1/3", "2/3", 0], ["O", "6g", 0.1782, 0, 0.25], ["N", "6g", 0.5952, 0, 0.25], ["N", "12j", 0.1475, 0.671, 0.25], ["H", "12j", 0.0987, 0.2908, 0.25]], "relaxed_in": "r²SCAN", "starting_structure": "a measured one from the Crystallography Open Database"}, "values": {"has_imaginary_modes": true, "most_imaginary_frequency_cm-1": -47, "most_imaginary_at": "Γ", "highest_frequency_cm-1": 3576, "optical_frequencies_at_gamma_cm-1": [-47, -12, 51, 110, 114, 114, 114, 114, 115, 115, 131, 131, 133, 133, 147, 147, 156, 169, 169, 176, 176, 177, 177, 177, 177, 183, 192, 195, 195, 203, 204, 204, 210, 215, 219, 219, 226, 244, 245, 245, 248, 248, 248, 253, 253, 257, 257, 258, 260, 260, 265, 267, 267, 281, 290, 290, 350, 350, 372, 372, 391, 438, 458, 529, 529, 529, 545, 545, 546, 584, 590, 633, 633, 639, 639, 649, 649, 652, 652, 661, 661, 665, 670, 689, 695, 695, 697, 708, 708, 715, 715, 718, 718, 1398, 1398, 1399, 1399, 1401, 1402, 1642, 1642, 1656, 1661, 1661, 1670, 2109, 2135, 2135, 2174, 2174, 2239, 3475, 3475, 3484, 3484, 3494, 3520, 3521, 3533, 3544, 3544, 3549, 3549], "highest_longitudinal_frequency_at_gamma_cm-1": 3576, "frequencies_at_zone_boundary_cm-1": {"M": [10, 21, 43, 53, 63, 83, 92, 102, 111, 114, 117, 117, 119, 122, 122, 126, 127, 138, 147, 162, 164, 164, 170, 170, 171, 173, 176, 181, 182, 184, 184, 197, 204, 208, 210, 218, 220, 222, 229, 234, 236, 241, 244, 245, 250, 252, 252, 254, 256, 257, 258, 259, 259, 265, 266, 269, 280, 281, 341, 356, 375, 378, 410, 419, 429, 449, 528, 530, 530, 545, 545, 545, 583, 591, 629, 635, 643, 647, 650, 651, 657, 659, 659, 662, 668, 670, 688, 694, 695, 696, 708, 709, 715, 715, 722, 734, 1397, 1399, 1400, 1400, 1400, 1401, 1642, 1646, 1648, 1659, 1662, 1683, 2112, 2129, 2132, 2171, 2229, 2238, 3474, 3475, 3484, 3485, 3494, 3519, 3521, 3532, 3546, 3548, 3552, 3572], "A": [64, 64, 64, 64, 70, 70, 114, 114, 114, 114, 135, 135, 135, 135, 143, 143, 143, 143, 143, 143, 149, 149, 165, 165, 165, 165, 165, 165, 178, 178, 191, 191, 191, 191, 200, 200, 215, 215, 215, 215, 241, 241, 263, 263, 263, 263, 264, 264, 264, 264, 269, 269, 303, 303, 303, 303, 324, 324, 324, 324, 326, 326, 370, 370, 395, 395, 581, 581, 588, 588, 588, 588, 629, 629, 642, 642, 642, 642, 643, 643, 657, 657, 657, 657, 668, 668, 669, 669, 669, 669, 692, 692, 719, 719, 719, 719, 1398, 1398, 1398, 1398, 1401, 1401, 1648, 1648, 1648, 1648, 1663, 1663, 2150, 2150, 2150, 2150, 2175, 2175, 3478, 3478, 3478, 3478, 3509, 3509, 3520, 3520, 3546, 3546, 3546, 3546], "L": [67, 67, 87, 87, 95, 95, 103, 103, 104, 104, 126, 126, 138, 138, 140, 140, 145, 145, 146, 146, 152, 152, 152, 152, 157, 157, 169, 169, 178, 178, 180, 180, 197, 197, 200, 200, 217, 217, 228, 228, 232, 232, 259, 259, 260, 260, 266, 266, 268, 268, 281, 281, 292, 292, 307, 307, 317, 317, 318, 318, 350, 350, 368, 368, 382, 382, 579, 579, 587, 587, 589, 589, 627, 627, 642, 642, 645, 645, 646, 646, 652, 652, 654, 654, 663, 663, 671, 671, 675, 675, 679, 679, 721, 721, 726, 726, 1398, 1398, 1399, 1399, 1400, 1400, 1644, 1644, 1648, 1648, 1669, 1669, 2141, 2141, 2165, 2165, 2176, 2176, 3478, 3478, 3478, 3478, 3505, 3505, 3520, 3520, 3548, 3548, 3552, 3552]}, "dispersion_cm-1": {"(ζ, 0, 0)": {"ζ = 0": [-47, -12, 0, 0, 0, 51, 110, 114, 114, 114, 114, 115, 115, 131, 131, 133, 137, 147, 147, 156, 169, 169, 176, 176, "…", 3521, 3533, 3544, 3549, 3549, 3576], "ζ = 1/4*": [-9, -3, 13, 35, 48, 66, 106, 114, 114, 114, 115, 117, 118, 118, 123, "…", 3533, 3544, 3549, 3550, 3574], "ζ = 1/2": [10, 21, 43, 53, 63, 83, 92, 102, 111, 114, 117, 117, 119, 122, 122, "…", 3532, 3546, 3548, 3552, 3572]}, "(ζ, ζ, 0)": {"ζ = 0": [-47, -12, 0, 0, 0, 51, 110, 114, 114, 114, 114, 115, 115, 131, 131, 133, 137, 147, 147, 156, 169, 169, 176, 176, "…", 3521, 3533, 3544, 3549, 3549, 3576], "ζ = 1/3*": [18, 18, 36, 42, 68, 68, 94, 94, 114, 115, 118, 118, 123, 126, 126, 133, 133, 152, 152, 153, 164, 168, "…", 3518, 3522, 3532, 3545, 3545, 3564, 3564], "ζ = 1/2": [10, 21, 43, 53, 63, 83, 92, 102, 111, 114, 117, 117, 119, 122, 122, "…", 3532, 3546, 3548, 3552, 3572]}, "(0, 0, ζ)": {"ζ = 0": [-47, -12, 0, 0, 0, 51, 110, 114, 114, 114, 114, 115, 115, 131, 131, 133, 133, 147, 147, 156, 169, 169, 176, 176, 177, 177, "…", 3520, 3521, 3533, 3544, 3544, 3549, 3549], "ζ = 1/4*": [-11, 25, 25, 79, 88, 94, 98, 98, 100, 110, 110, 116, 116, 134, 134, 137, 137, 146, 146, 158, 158, 158, 159, 159, "…", 3520, 3521, 3525, 3544, 3544, 3548, 3548], "ζ = 1/2": [64, 64, 64, 64, 70, 70, 114, 114, 114, 114, 135, 135, 135, 135, 143, 143, 143, 143, 143, 143, 149, 149, 165, 165, 165, 165, 165, 165, 178, 178, 191, 191, 191, 191, 200, 200, 215, 215, 215, 215, 241, 241, 263, 263, 263, 263, "…", 2175, 2175, 3478, 3478, 3478, 3478, 3509, 3509, 3520, 3520, 3546, 3546, 3546, 3546]}}, "density_of_states": {"bin_width_cm-1": 200, "percent_of_modes": [27, 24, 7, 18, 0, 0, 3, 2, 5, 0, 4, 1, 0, 0, 0, 0, 0, 10], "percent_imaginary": 0.1}, "mean_frequency_cm-1": null, "zero_point_energy_meV_per_atom": null, "vibrational_entropy_J_per_K_mol_atoms": null, "isochoric_heat_capacity_J_per_K_mol_atoms": null}, "ground_state": {"method": "r²SCAN", "program": "our DFT code", "energy_above_hull_meV_per_atom": 230, "magnetic_order": "none"}, "notes_on_the_results": {"notes": ["There are imaginary modes at 1 of the 4 wavevectors that were calculated. The lowest calculated mode is 47i cm⁻¹ at Γ. It has 86% of its kinetic energy on N and 13% on O, and moves the atoms mostly perpendicular to c. N moves furthest. So the crystal would distort at 0 K, unless zero-point motion prevents it. Heat can make such a structure stable, which harmonic phonons can't show.", "The sums over the modes don't count as values, since they need every mode to be real. With every imaginary mode taken as a real one of the same size, the sums over the zone give a mean frequency of 846 cm⁻¹, a zero-point energy of 157.3 meV per atom, and at 298 K an entropy of 16.4 and a heat capacity of 14.8 J/(K·mol of atoms). The lowest gap in the spectrum runs from 458 to 528 cm⁻¹."]}, "run_times": {"this_property": ["Our DFT code, r²SCAN single point (42 atoms, 72 k-points): 21 s on 4 vCPUs (AMD EPYC).", "Our DFT code, r²SCAN single point, 61 runs: from 9 s (42 atoms, 72 k-points) to 38 s (84 atoms, 36 k-points) on 16 vCPUs, summing to 23 min.", "Our DFT code, r²SCAN DFPT permittivity and Born charges with their ground state (42 atoms, 45 k-points, further k-points of its own for the field's response): 19 s on 16 vCPUs (AMD EPYC).", "phonopy, phonon spectrum and thermal properties from given force constants (42 atoms): 11 s on 4 vCPUs (AMD EPYC).", "phonopy, phonon density of states from given force constants (42 atoms): 6 s on 4 vCPUs (AMD EPYC).", "phonopy, phonon dispersion from given force constants (42 atoms): 3 s on 4 vCPUs (AMD EPYC).", "Together these used 6.2 vCPU-hours."]}}